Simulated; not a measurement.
{"series": "HfSe₂ on one layer, parallel, on a common lattice", "what_changes": "the lower layer", "about": "These values are gathered from the members' own records, and the series may have further members that aren't given here. A pair of members is compared in the methods that have both. The methods disagree on it if two put it in opposite orders, each by more than any stated margin, and it's otherwise too close to tell if one is within that margin. Signs are counted likewise. A percentage is null where the mean size is within the margin. Agreement between methods doesn't show that they're right.", "quantities": [{"quantity": "the size of the change in the potential's step between the two hollow stackings, in mV", "methods_and_checks": ["Plane-wave PAW DFT in VASP, for free-standing layers with static nuclei, each in its method's own structure. Any values in HSE06 or the RPA are instead single points on the r²SCAN+rVV10 structures. Each layer's type of structure is assumed, and it may never have been made in that form. r²SCAN+rVV10's steps are 10% off measured ones in bilayers and 20% in thicker stacks, for BN and dichalcogenides. It puts MoS₂'s above those of WS₂, MoSe₂ and WSe₂, where the one study of all four puts it lowest. Barriers, binding energies and gaps weren't checked against measurements, and the one wall's width that was is 51% too large. "], "members": [{"member": "GaSe", "r²SCAN+rVV10": 79.5, "LDA": 136.6, "HSE06-D3(BJ)": 67.5}, {"member": "ZrSe₂", "note": "In LDA and rev-vdW-DF2 with spin–orbit coupling a gap is under 0.15 eV, or closed. So small a gap is rough, since the k-mesh and the smearing can move it by a few hundredths of an eV or more. Its own record lists a doubt.", "r²SCAN+rVV10": 20.0, "LDA": 35.0, "HSE06-D3(BJ)": 17.6}], "agreement": {"margin": 1.0, "all methods": {"on_each_member's_sign": {"agree": 2, "disagree": 0}, "on_each_pair's_order": {"agree": 1, "disagree": 0}}, "LDA against r²SCAN+rVV10": {"on_each_member's_sign": {"agree": 2, "disagree": 0}, "on_each_pair's_order": {"agree": 1, "disagree": 0}, "mean_difference": 36.0, "mean_absolute_difference_as_percent_of_the_mean_size": 72.5, "mean_absolute_difference_in_changes_between_members_as_percent_of_their_mean_size": 70.8}, "HSE06-D3(BJ) against r²SCAN+rVV10": {"on_each_member's_sign": {"agree": 2, "disagree": 0}, "on_each_pair's_order": {"agree": 1, "disagree": 0}, "mean_difference": -7.2, "mean_absolute_difference_as_percent_of_the_mean_size": 14.5, "mean_absolute_difference_in_changes_between_members_as_percent_of_their_mean_size": 16.1}}}, {"quantity": "the barrier to sliding out of the lower hollow, in meV per cell"}, {"quantity": "the binding energy, in meV/Å²"}, {"quantity": "the spacing in the lower hollow, in Å", "methods_and_checks": ["Plane-wave PAW DFT in VASP, for free-standing layers with static nuclei, each in its method's own structure. Any values in HSE06 or the RPA are instead single points on the r²SCAN+rVV10 structures. Each layer's type of structure is assumed, and it may never have been made in that form. r²SCAN+rVV10's steps are 10% off measured ones in bilayers and 20% in thicker stacks, for BN and dichalcogenides. It puts MoS₂'s above those of WS₂, MoSe₂ and WSe₂, where the one study of all four puts it lowest. Barriers, binding energies and gaps weren't checked against measurements, and the one wall's width that was is 51% too large. "], "members": [{"member": "GaSe", "r²SCAN+rVV10": 3.213, "LDA": 2.988}, {"member": "HfSe₂", "note": "In LDA a gap is under 0.15 eV, or closed. So small a gap is rough, since the k-mesh and the smearing can move it by a few hundredths of an eV or more. Its own record lists a doubt.", "r²SCAN+rVV10": 3.119, "LDA": 2.855}, {"member": "ZrSe₂", "note": "In LDA and rev-vdW-DF2 with spin–orbit coupling a gap is under 0.15 eV, or closed. So small a gap is rough, since the k-mesh and the smearing can move it by a few hundredths of an eV or more. Its own record lists a doubt.", "r²SCAN+rVV10": 3.096, "LDA": 2.828}], "agreement": {"margin": 0.005, "all methods": {"on_each_member's_sign": {"agree": 3, "disagree": 0}, "on_each_pair's_order": {"agree": 3, "disagree": 0}}, "LDA against r²SCAN+rVV10": {"on_each_member's_sign": {"agree": 3, "disagree": 0}, "on_each_pair's_order": {"agree": 3, "disagree": 0}, "mean_difference": -0.252, "mean_absolute_difference_as_percent_of_the_mean_size": 8.0, "mean_absolute_difference_in_changes_between_members_as_percent_of_their_mean_size": 36.8}}}, {"quantity": "the gap in the hollow that is lower in r²SCAN+rVV10, in eV", "methods_and_checks": ["Plane-wave PAW DFT in VASP, for free-standing layers with static nuclei, each in its method's own structure. Any values in HSE06 or the RPA are instead single points on the r²SCAN+rVV10 structures. Each layer's type of structure is assumed, and it may never have been made in that form. r²SCAN+rVV10's steps are 10% off measured ones in bilayers and 20% in thicker stacks, for BN and dichalcogenides. It puts MoS₂'s above those of WS₂, MoSe₂ and WSe₂, where the one study of all four puts it lowest. Barriers, binding energies and gaps weren't checked against measurements, and the one wall's width that was is 51% too large. "], "members": [{"member": "GaSe", "r²SCAN+rVV10": 0.934, "LDA": 0.344, "HSE06": 1.283}, {"member": "HfSe₂", "note": "In LDA a gap is under 0.15 eV, or closed. So small a gap is rough, since the k-mesh and the smearing can move it by a few hundredths of an eV or more. Its own record lists a doubt.", "r²SCAN+rVV10": 0.865, "LDA": 0.194, "HSE06": 1.217}, {"member": "ZrSe₂", "note": "In LDA and rev-vdW-DF2 with spin–orbit coupling a gap is under 0.15 eV, or closed. So small a gap is rough, since the k-mesh and the smearing can move it by a few hundredths of an eV or more. Its own record lists a doubt.", "r²SCAN+rVV10": 0.741, "LDA": 0.137, "HSE06": 1.091}]}]}